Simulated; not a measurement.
{"formula": "Ce2MnN3", "space_group": "Immm", "property": "plasma frequency and Fermi velocity", "method": {"name": "r²SCAN", "program": "The DFT code and BoltzTraP2 26.3.1", "known_error": "In our tests on 28 metals, its plasma frequencies missed the measured ones by 13% in the median and were mostly too high, most of all in the magnets Fe and FeSn, at 1.7 and 2.6 times the measured."}, "notes": ["BoltzTraP2 interpolated the bands from 946 irreducible k-points. The sums over the Fermi surface are at 300 K, without spin–orbit coupling. The plasma frequency is Drude's, unscreened. All electrons are taken to have one mean free path λ, which isn't calculated. Correlations that make electrons heavier are left out.", "These are the figures of the magnetic order that is given, and can change much with that order.", "Where Ce's 4f states lie at the Fermi level, their correlation can make the real velocity and plasma frequency far lower.", "The remaining notes are on the crystal's structure and ground state.", "r²SCAN leaves the 4f electron of trivalent Ce at the Fermi level, which can make an insulator a metal. A partly filled 4f shell has several states in r²SCAN, and a calculation can end in one that is up to 0.1 eV per atom above the lowest.", "r²SCAN can give a metal moments that are too large, or that the real one lacks, and can choose the wrong order."], "values": {"plasma_frequency_eV": 0.94, "rms_fermi_velocity_1e5_m_per_s": 0.76, "resistivity_times_mean_free_path_1e-16_ohm_m2": 51.1, "lowest_plasma_frequency_eV": 0.53, "highest_plasma_frequency_eV": 1.43, "resistivity_times_mean_free_path_along_best_axis_1e-16_ohm_m2": 24.0, "resistivity_times_mean_free_path_along_worst_axis_1e-16_ohm_m2": 119}, "structure": {"cell": {"a": 3.492, "b": 3.786, "c": 12.468}, "sites": [["Ce", "4i", 0, 0, 0.353], ["Mn", "2a", 0, 0, 0], ["N", "2d", 0.5, 0, 0.5], ["N", "4i", 0, 0, 0.1628]], "relaxed_in": "r²SCAN", "starting_structure": "a measured one from the Crystallography Open Database"}, "ground_state": {"method": "r²SCAN", "program": "dft", "energy_above_hull_meV_per_atom": 0, "magnetic_order": "antiferromagnetic"}, "notes_on_the_results": {"notes": ["The plasma frequency is 1.43 eV along a, 0.55 along b and 0.53 along c, with a root mean square of 0.94.", "The resistivity times λ is 24.0 × 10⁻¹⁶ Ω m² along a, 115 along c and 119 along b, with a harmonic mean of 51.1."]}, "run_times": {"this_property": ["r²SCAN single point with band energies, 6 runs (12 atoms, 560 k-points, spin-polarised): from 50 s (bands at 138 k-points) to 72 s (bands at 473 k-points) on 16 vCPUs (AMD EPYC), summing to 6.0 min.", "BoltzTraP2, band interpolation and Boltzmann transport, 3 runs (12 atoms, 14 bands): from 5 s (138 irreducible k-points) to 8 s (946 irreducible k-points) on 4 vCPUs (AMD EPYC), summing to 18 s.", "Together these used 98 vCPU-minutes."]}}